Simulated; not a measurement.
{"formula": "BaNd2BeO5", "space_group": "P2_1/c", "property": "electric field gradients and quadrupole couplings", "method": {"name": "r²SCAN", "program": "our DFT code", "known_error": "In our tests on 74 crystals, 83 quadrupole couplings of various elements lay typically 10% from the measured ones, and within 25% four times in five, though small ones can be far off."}, "notes": ["The gradients are for atoms at rest. Vzz is the tensor's principal value of largest size. A coupling is the size of eQVzz/h, for the isotope's tabulated quadrupole moment Q (Stone, IAEA, INDC(NDS)-0833, 2021). A site's number counts its element's sites in the structure's order.", "Any hyperfine field from the 4f moments of Nd is left out.", "The remaining notes are on the crystal's structure and ground state.", "Nd is calculated as trivalent, with its 4f electrons held in the core, so their moment and levels are left out. Its PAW file is pslibrary's, regenerated with an added f projector that was set by agreement with VASP.", "The gap in r²SCAN is usually too narrow, but the 4f levels that are left out, above all Pr's and Tb's, can really lie inside a wide gap, and make the real one narrower still."], "caution": "Some of these results are doubtful; see the notes after them.", "values": {"sites": {"Ba": {"Vzz_1e21_V_per_m2": 8.92, "asymmetry": 0.43, "isotope": "137Ba", "quadrupole_coupling_size_MHz": 50.9, "highest_NQR_line_MHz": 26.2}, "Nd1": {"Vzz_1e21_V_per_m2": null}, "Nd2": {"Vzz_1e21_V_per_m2": null}, "Be": {"Vzz_1e21_V_per_m2": 0.185, "asymmetry": 0.84, "isotope": "9Be", "quadrupole_coupling_size_MHz": 0.237, "highest_NQR_line_MHz": 0.131}, "O1": {"Vzz_1e21_V_per_m2": 1.52, "asymmetry": 0.53, "Vzz_axis": "at 16° to its shortest bond (to Be)", "isotope": "17O", "quadrupole_coupling_size_MHz": 0.939, "highest_NQR_line_MHz": 0.269}, "O2": {"Vzz_1e21_V_per_m2": 1.4, "asymmetry": 0.05, "Vzz_axis": "at 15° to its shortest bond (to Be)", "isotope": "17O", "quadrupole_coupling_size_MHz": 0.864, "highest_NQR_line_MHz": 0.259}, "O3": {"Vzz_1e21_V_per_m2": 1.45, "asymmetry": 0.59, "Vzz_axis": "at 19° to its shortest bond (to Be)", "isotope": "17O", "quadrupole_coupling_size_MHz": 0.899, "highest_NQR_line_MHz": 0.255}, "O4": {"Vzz_1e21_V_per_m2": -1.72, "asymmetry": 0.38, "Vzz_axis": "at 60° to its shortest bond (to Nd)", "isotope": "17O", "quadrupole_coupling_size_MHz": 1.07, "highest_NQR_line_MHz": 0.312}, "O5": {"Vzz_1e21_V_per_m2": -1.4, "asymmetry": 0.56, "Vzz_axis": "at 65° to its shortest bond (to Be)", "isotope": "17O", "quadrupole_coupling_size_MHz": 0.868, "highest_NQR_line_MHz": 0.247}}}, "structure": {"cell": {"a": 7.436, "b": 6.694, "c": 9.748, "beta": 90.74}, "sites": [["Ba", "4e", 0.0208, 0.0823, 0.3269], ["Nd", "4e", 0.2559, 0.5937, 0.4773], ["Nd", "4e", 0.478, 0.0834, 0.3243], ["Be", "4e", 0.2605, 0.1921, 0.5968], ["O", "4e", 0.0695, 0.1924, 0.062], ["O", "4e", 0.2784, 0.5196, 0.0101], ["O", "4e", 0.279, 0.1303, 0.7687], ["O", "4e", 0.2839, 0.6665, 0.7178], ["O", "4e", 0.4404, 0.1809, 0.0652]], "relaxed_in": "r²SCAN", "starting_structure": "a measured one from the Crystallography Open Database"}, "ground_state": {"method": "r²SCAN", "program": "our DFT code", "energy_above_hull_meV_per_atom": 0, "magnetic_order_without_4f_moments": "none"}, "notes_on_the_results": {"notes": ["In 10²¹ V/m², Vzz comes out as +7.36 (asymmetry 0.92) at Nd1 and −8.15 (asymmetry 0.97) at Nd2. That isn't given as a value, since the 4f electrons are frozen as a round shell, which leaves out their own gradient.", "By Löwdin's projections, O1's p orbital along the axis of Vzz holds 1.65 electrons, and the two across it 1.68 each on average; O3's p orbital along the axis of Vzz holds 1.65 electrons, and the two across it 1.67 each on average; O4's p orbital along the axis of Vzz holds 1.68 electrons, and the two across it 1.65 each on average. These counts move charge from anions to cations, so they compare only between sites with like neighbours, and to about 0.03 electron. In our tests an imbalance of under 0.2 electron followed the gradient poorly.", "Where the asymmetry is near 1, Vzz's sign and axis say little."]}, "run_times": {"this_property": ["Our DFT code, r²SCAN single point with electric field gradients (36 atoms, 80 k-points): 16 s on 16 vCPUs (AMD EPYC).", "Our DFT code, r²SCAN single point (36 atoms, 80 k-points): 30 s on 16 vCPUs (AMD EPYC).", "Together these used 12 vCPU-minutes."]}}